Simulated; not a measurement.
{"material": "P6/mmm LaGa₂(10-11) on P6₄22 TaSi₂(0001)", "family": "joints between two conductors", "design": {"substrate": "TaSi2", "film": "LaGa2", "fit": 1}, "method": "One abrupt interface between two stoichiometric slabs in vacuum, at 0 K, with the film strained to the substrate. Indices are on the axes of each space group's standard setting. Each crystal was relaxed beforehand in r²SCAN+rVV10 in VASP. The learned potential PET-MAD ranked its faces and endings, and with D3 chose the arrangement, and but for magnetic metals and some other magnets set the film's thinning and inner displacements and each slab's far face, which DFT holds as they are. r²SCAN+rVV10 in our DFT code (PAW, 480 eV, dipole correction) relaxed up to 6 Å on each side of the interface, and the same atoms of each slab alone, for up to three pairs of endings. The values are those of the pair with the highest work of separation less the cost of its two cuts, which is the potential's less what the bare slabs gain in DFT.", "check_against_measurements": {"summary": "The works were compared with published values for 30 pairs. The 6 pairs of solid elements, whose values rest on estimated surface energies, were 0.27 J/m² off (root mean square), but the 24 of a metal on a carbide, nitride or boride, mostly measured as liquid drops and then raised by 28% (the median by which the solid metals' calculated surface energies exceed their liquids' measured surface tensions), were 1.3 J/m² too high on average, and their differences hardly beat predicting none (1.15 against 1.26 J/m²). The work functions of 41 faces, nearly all of elements, were 0.31 eV off, and 0.11 eV too low on average. Works between other compounds, and the distance, are unchecked. About a fifth of the library was added after this comparison: most of its magnets, ordered alloys and semimetals, every crystal of over 24 atoms, and those with Pr, Nd or a noble gas.", "properties": {"work of separation": {"bar": "missed, with an error in a change of 1.18 J/m², against a bar of 0.45 and 1.44 for predicting no change", "least_change_taken_as_resolved": "1.45 J/m²"}, "contact potential": {"bar": "missed, with an error in a change of 0.41 eV, against a bar of 0.30 and 0.82 for predicting no change", "least_change_taken_as_resolved": "0.45 eV"}}}, "warnings": ["Nothing tests how far the two crystals would react in time, or whether this interface could be grown. Other faces, endings or oxygen contents can give very different values."], "substrate": {"formula": "TaSi2", "space_group": "P6_422", "lattice_lengths_A": [4.767, 4.767, 6.553], "face": "(0001)", "cells_in_the_ending": 1, "outer_planes_before_relaxing": "TaSi₂, TaSi₂ at 2.2 Å", "on_the_relaxed_bare_face": "each element's outermost atom lies at a depth of 0.0 Å for Si and 0.2 Å for Ta", "bare_work_function_eV": 4.26}, "film": {"formula": "LaGa2", "space_group": "P6/mmm", "lattice_lengths_A": [4.283, 4.283, 4.457], "face": "(10-11)", "cells_in_the_ending": 1, "outer_planes_before_relaxing": "Ga, La at 0.5 Å, Ga at 1.0 Å, Ga at 2.9 Å", "on_the_relaxed_bare_face": "each element's outermost atom lies at a depth of 0.0 Å for Ga and 0.3 Å for La", "note": "The lattice lengths are the unstrained crystal's, and the bare levels the strained film's.", "bare_work_function_eV": 3.68}, "fit": "4 cells of LaGa₂(10-11) on 5 of TaSi₂(0001), with [1-210] along [1-100], in 98.4 Å² and 150 atoms; the film is strained by +2.8% and −3.6% in the plane and +0.5% along its normal", "values": {"work_of_separation_J_per_m2": 2.47, "shortest_distance_across_A": 2.46, "contact_potential_eV": -0.58}, "standard_errors": {}, "definitions": {"work_of_separation_J_per_m2": "The energy to part the interface into two relaxed slabs, with the film still strained.", "shortest_distance_across_A": "The shortest distance between an atom of the substrate and one of the film.", "contact_potential_eV": "The film's work function less the substrate's, on the bare faces that join."}, "search": ["the learned potential PET-MAD, with D3's dispersion, relaxed 32 placings, and has a work of separation of 2.62 J/m² for this one", "TaSi₂ ends, before relaxing and in one cell of its face, in TaSi₂, TaSi₂ at 2.2 Å", "LaGa₂ ends, before relaxing and in one cell of its face, in Ga, La at 0.5 Å, Ga at 1.0 Å, Ga at 2.9 Å"], "other_endings": [], "bonding": "shortest distance across 2.46 Å (Ga–Si, the film's atom first); contacts within 1.17 times their covalent radii and 0.7 Å of both atoms' shortest: Ga–Si 6.1 per nm² at 2.46–2.65 Å, Ga–Ta 7.1 per nm² at 2.57–3.16 Å, La–Si 6.1 per nm² at 2.85–3.15 Å, La–Ta 4.1 per nm² at 3.13–3.50 Å", "structure": {"cell_A": [[0.0, 8.257, 0.0], [-11.918, -4.129, 0.0], [0.0, 0.0, 38.4]], "symbols": "Ta Si Si Ta Si Si Ta Si Si Ta Si Si Ta Si Si Ta Si Si Ta Si Si Ta Si Si Ta Si Si Ta Si Si Ta Si Si Ta Si Si Ta Si Si Ta Si Si Ta Si Si Ta Si Si Ta Si Si Ta Si Si Ta Si Si Ta Si Si Ta Si Si Ta Si Si Ta Si Si Ta Si Si Ta Si Si Ta Si Si Ta Si Si Ta Si Si Ta Si Si Ta Si Si Ga La Ga Ga La Ga Ga La Ga Ga La Ga Ga La Ga Ga La Ga Ga La Ga Ga La Ga Ga La Ga Ga La Ga Ga La Ga Ga La Ga Ga La Ga Ga La Ga Ga La Ga Ga La Ga Ga La Ga Ga La Ga Ga La Ga Ga La Ga", "substrate_atoms": 90, "positions_from_the_learned_potential_A": [[-8.34, 2.06, 6.79], [-10.76, 3.4, 6.68], [-5.93, 0.73, 6.68], [-7.15, 0.0, 8.88], [-7.15, 2.82, 8.89], [-9.54, 1.31, 8.89], [-5.96, 2.06, 11.05], [-8.29, 3.47, 11.05], [-8.39, 0.67, 11.06], [-8.35, 2.06, 13.23], [-10.77, 3.48, 13.23], [-5.93, 0.65, 13.23], [-7.16, 0.01, 15.45], [-7.18, 2.82, 15.41], [-9.53, 1.31, 15.43], [-5.9, 2.07, 17.47], [-8.28, 3.41, 17.68], [-8.4, 0.73, 17.75], [-3.57, 2.06, 6.79], [-6.0, 3.4, 6.68], [-1.16, 0.73, 6.68], [-2.38, 0.0, 8.88], [-2.38, 2.82, 8.89], [-4.77, 1.31, 8.89], [-1.19, 2.06, 11.05], [-3.52, 3.47, 11.05], [-3.63, 0.67, 11.06], [-3.57, 2.06, 13.23], [-6.04, 3.46, 13.21], [-1.1, 0.67, 13.21], [-2.37, -0.01, 15.32], [-2.31, 2.79, 15.4], [-4.78, 1.32, 15.35], [-1.19, 2.09, 17.7], [-3.55, 3.41, 17.43], [-3.55, 0.74, 17.41], [-5.96, 6.19, 6.79], [-8.38, -0.73, 6.68], [-3.54, 4.86, 6.68], [-4.77, 4.13, 8.88], [-4.76, -1.31, 8.89], [-7.15, 5.44, 8.89], [-3.58, 6.19, 11.05], [-5.91, -0.66, 11.05], [-6.01, 4.79, 11.06], [-5.97, 6.19, 13.24], [-8.4, -0.65, 13.25], [-3.51, 4.79, 13.2], [-4.77, 4.12, 15.32], [-4.76, -1.32, 15.4], [-7.17, 5.44, 15.42], [-3.59, 6.18, 17.56], [-5.86, -0.62, 17.58], [-5.98, 4.73, 17.55], [-10.72, -2.06, 6.79], [-1.23, 3.4, 6.68], [-8.31, 4.86, 6.68], [-9.54, 4.13, 8.88], [-9.53, -1.31, 8.89], [-0.0, 1.31, 8.89], [-8.34, -2.06, 11.05], [-10.68, -0.66, 11.05], [-10.78, -3.46, 11.06], [-10.72, -2.06, 13.25], [-1.23, 3.48, 13.22], [-8.3, 4.79, 13.24], [-9.54, 4.13, 15.43], [-9.52, -1.32, 15.43], [-0.01, 1.33, 15.48], [-8.28, -2.08, 17.57], [-10.67, -0.67, 17.59], [-10.66, -3.4, 17.64], [-1.19, 6.19, 6.79], [-3.61, -0.73, 6.68], [-10.69, 0.73, 6.68], [-0.0, 4.13, 8.88], [-11.91, 2.82, 8.89], [-2.38, 5.44, 8.89], [-10.73, 2.06, 11.05], [-1.14, 7.59, 11.05], [-1.24, 4.79, 11.06], [-1.19, 6.2, 13.23], [-3.65, -0.66, 13.21], [-10.66, 0.66, 13.24], [-11.91, 0.0, 15.4], [-11.91, 2.83, 15.38], [-2.42, 5.43, 15.37], [-10.8, 2.05, 17.49], [-1.28, 7.49, 17.54], [-1.29, 4.86, 17.55], [-5.51, 4.21, 31.72], [-7.81, 2.14, 31.45], [-4.34, 2.14, 31.12], [-8.74, 4.21, 29.1], [-5.23, 4.21, 28.57], [-7.7, 2.15, 28.27], [-6.29, 2.15, 26.23], [-8.77, 4.21, 25.81], [-5.3, 4.22, 25.39], [-9.81, 2.16, 23.38], [-6.38, 2.16, 23.05], [-8.78, 4.28, 22.61], [-7.47, 4.32, 20.33], [-9.62, 2.14, 20.33], [-6.29, 2.17, 20.05], [-5.51, 0.08, 31.72], [-7.81, -1.98, 31.45], [-4.34, 6.27, 31.12], [-8.74, 0.08, 29.1], [-5.23, 0.08, 28.57], [-7.7, -1.98, 28.27], [-6.29, -1.97, 26.23], [-8.77, 0.09, 25.81], [-5.3, 0.09, 25.39], [-9.85, -1.97, 23.43], [-6.33, -1.97, 22.89], [-8.76, 0.04, 22.62], [-7.39, -0.02, 20.27], [-9.98, -1.96, 20.3], [-5.98, -2.04, 19.62], [-11.47, 2.14, 31.72], [-1.85, 4.21, 31.45], [-10.3, 0.08, 31.12], [-2.78, 6.28, 29.1], [-11.18, 2.15, 28.57], [-1.74, 4.21, 28.27], [-0.33, 4.22, 26.23], [-2.81, 6.28, 25.81], [-11.26, 2.15, 25.39], [-3.87, 4.22, 23.37], [-0.39, 4.24, 22.92], [-2.82, 6.28, 22.54], [-1.71, 6.26, 20.06], [-3.87, 4.07, 20.22], [-0.16, 4.26, 19.69], [-11.47, -1.99, 31.72], [-1.85, 0.08, 31.45], [-10.3, 4.21, 31.12], [-2.78, 2.15, 29.1], [-11.18, -1.98, 28.57], [-1.74, 0.08, 28.27], [-0.33, 0.09, 26.23], [-2.81, 2.15, 25.81], [-11.26, -1.97, 25.39], [-3.87, 0.08, 23.37], [-0.4, 0.05, 22.91], [-2.75, 2.14, 22.63], [-1.31, 2.13, 20.5], [-3.94, 0.19, 20.19], [-0.15, 0.01, 19.63]], "relaxed_positions_A": [[-8.34, 2.06, 6.79], [-10.76, 3.4, 6.68], [-5.93, 0.73, 6.68], [-7.15, 0.0, 8.88], [-7.15, 2.82, 8.89], [-9.54, 1.31, 8.89], [-5.96, 2.06, 11.05], [-8.29, 3.47, 11.05], [-8.39, 0.67, 11.06], [-8.35, 2.06, 13.24], [-10.77, 3.48, 13.24], [-5.93, 0.65, 13.25], [-7.17, 0.01, 15.52], [-7.18, 2.82, 15.46], [-9.52, 1.32, 15.46], [-5.87, 2.09, 17.53], [-8.29, 3.46, 17.74], [-8.46, 0.66, 17.87], [-3.57, 2.06, 6.79], [-6.0, 3.4, 6.68], [-1.16, 0.73, 6.68], [-2.38, 0.0, 8.88], [-2.38, 2.82, 8.89], [-4.77, 1.31, 8.89], [-1.19, 2.06, 11.05], [-3.52, 3.47, 11.05], [-3.63, 0.67, 11.06], [-3.57, 2.07, 13.24], [-6.04, 3.46, 13.23], [-1.11, 0.66, 13.24], [-2.38, 0.0, 15.37], [-2.34, 2.82, 15.45], [-4.77, 1.3, 15.4], [-1.19, 2.09, 17.75], [-3.57, 3.43, 17.53], [-3.53, 0.75, 17.52], [-5.96, 6.19, 6.79], [-8.38, -0.73, 6.68], [-3.54, 4.86, 6.68], [-4.77, 4.13, 8.88], [-4.76, -1.31, 8.89], [-7.15, 5.44, 8.89], [-3.58, 6.19, 11.05], [-5.91, -0.66, 11.05], [-6.01, 4.79, 11.06], [-5.96, 6.19, 13.25], [-8.39, -0.65, 13.27], [-3.51, 4.79, 13.23], [-4.77, 4.13, 15.36], [-4.77, -1.32, 15.46], [-7.15, 5.42, 15.44], [-3.61, 6.18, 17.63], [-5.84, -0.55, 17.7], [-5.97, 4.67, 17.68], [-10.72, -2.06, 6.79], [-1.23, 3.4, 6.68], [-8.31, 4.86, 6.68], [-9.54, 4.13, 8.88], [-9.53, -1.31, 8.89], [-0.0, 1.31, 8.89], [-8.34, -2.06, 11.05], [-10.68, -0.66, 11.05], [-10.78, -3.46, 11.06], [-10.73, -2.06, 13.25], [-1.24, 3.48, 13.24], [-8.29, 4.79, 13.25], [-9.55, 4.13, 15.44], [-9.54, -1.32, 15.44], [-0.02, 1.31, 15.51], [-8.3, -2.1, 17.55], [-10.67, -0.74, 17.63], [-10.59, -3.46, 17.75], [-1.19, 6.19, 6.79], [-3.61, -0.73, 6.68], [-10.69, 0.73, 6.68], [-0.0, 4.13, 8.88], [-11.91, 2.82, 8.89], [-2.38, 5.44, 8.89], [-10.73, 2.06, 11.05], [-1.14, 7.59, 11.05], [-1.24, 4.79, 11.06], [-1.19, 6.19, 13.23], [-3.65, -0.66, 13.24], [-10.66, 0.66, 13.25], [-11.92, 0.03, 15.44], [-11.92, 2.86, 15.41], [-2.43, 5.44, 15.41], [-10.84, 2.0, 17.51], [-1.3, 7.45, 17.61], [-1.32, 4.85, 17.63], [-5.43, 4.24, 31.89], [-7.73, 2.18, 31.63], [-4.26, 2.18, 31.29], [-8.66, 4.25, 29.28], [-5.15, 4.25, 28.75], [-7.62, 2.18, 28.45], [-6.21, 2.19, 26.41], [-8.69, 4.25, 25.98], [-5.22, 4.26, 25.56], [-9.74, 2.18, 23.56], [-6.3, 2.17, 23.16], [-8.84, 4.29, 22.73], [-7.15, 4.31, 20.96], [-9.56, 2.25, 20.35], [-6.34, 2.21, 20.05], [-5.43, 0.12, 31.89], [-7.73, -1.95, 31.63], [-4.26, 6.31, 31.29], [-8.66, 0.12, 29.28], [-5.15, 0.12, 28.75], [-7.62, -1.94, 28.45], [-6.21, -1.94, 26.41], [-8.69, 0.12, 25.98], [-5.22, 0.13, 25.56], [-9.75, -1.92, 23.61], [-6.24, -1.91, 23.12], [-8.78, 0.1, 22.71], [-7.27, 0.03, 20.72], [-9.9, -1.95, 20.35], [-6.2, -2.03, 19.63], [-11.39, 2.18, 31.89], [-1.77, 4.25, 31.63], [-10.22, 0.11, 31.29], [-2.7, 6.31, 29.28], [-11.1, 2.18, 28.75], [-1.66, 4.25, 28.45], [-0.25, 4.26, 26.41], [-2.73, 6.32, 25.98], [-11.18, 2.19, 25.56], [-3.67, 4.26, 23.61], [-0.33, 4.25, 23.03], [-2.84, 6.32, 22.57], [-1.72, 6.26, 20.12], [-3.92, 4.1, 20.33], [-0.09, 4.3, 19.73], [-11.39, -1.95, 31.89], [-1.77, 0.12, 31.63], [-10.22, 4.24, 31.29], [-2.7, 2.18, 29.28], [-11.1, -1.94, 28.75], [-1.66, 0.12, 28.45], [-0.25, 0.13, 26.41], [-2.73, 2.19, 25.98], [-11.18, -1.94, 25.56], [-3.66, 0.11, 23.61], [-0.34, 0.11, 23.05], [-2.79, 2.17, 22.65], [-1.27, 2.17, 20.58], [-4.0, 0.18, 20.26], [-0.14, 0.02, 19.68]], "largest_force_eV_per_A": 0.062}, "run_times": ["structure search with the learned potential PET-MAD and D3 (150 atoms): 265 s on 16 vCPUs (AMD EPYC).", "r²SCAN+rVV10 relaxation of a slab in our DFT code, 3 runs (60 to 150 atoms): 38 to 590 s each on 16 vCPUs (AMD EPYC).", "r²SCAN+rVV10 single point of a slab in our DFT code, 3 runs (60 to 150 atoms): 30 to 383 s each on 16 vCPUs (AMD EPYC, Intel Xeon)."]}